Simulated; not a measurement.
{"series": "Mg in place of the Ga on the dangling bonds in a stack of SiO₂ on the polar faces of GaN", "what_changes": "the site", "about": "These values are gathered from the members' own records, and the series may have further members that aren't given here. A pair of members is compared in the methods that have both. The methods disagree on it if two put it in opposite orders, each by more than any stated margin, and it's otherwise too close to tell if one is within that margin. Signs are counted likewise. A percentage is null where the mean size is within the margin. Agreement between methods doesn't show that they're right.", "quantities": [{"quantity": "the energy that passivation takes up, in eV, with atoms exchanged with their elements and the Fermi level at mid-gap in GaN", "methods_and_checks": ["Plane-wave PAW DFT, with waves that fade out about a cutoff of 510 eV and end at 561, the one k-point (¼, ¼, ¼) and 0.01 eV of Gaussian smearing. The meta-GGA r²SCAN and the screened hybrid HSE06 each relaxed all the atoms, at a fixed lattice. The learned potential PET-MAD proposed the forms. Each defect is in its lowest held charge, and a group such as OH is whole unless a note says otherwise. A layer's band edges are calculated apart, in the same functional on a k-mesh, and lined up by the potential at its inner atoms. They are the bulk material's, and lack a thin layer's confinement, though a monolayer's are those of the lone sheet. A crystal's have r²SCAN's shift from spin–orbit coupling, which nothing else has, and a glass's lie in the tails of its bands. Against 10 measured activation energies of H₂'s reaction with dangling bonds and of the H's loss, with zero-point terms, HSE06 was 0.35 eV off on average (16% of their size). That missed our marks, but beat predicting no change between like cases. The others' mean misses were: HISS 0.36 eV (17%), r²SCAN 0.39 eV (18%). At the Si and Ge of a channel, its barriers counted from H₂ in the gas were on average 0.33 eV too low (21%), and its energies to free an H atom 0.48 eV too high (18%). Some of the measured barriers count from H₂ dissolved in the oxide, which could move that first error by 0.1 eV (6%) either way. Those are all in Si, SiGe, SiC or SiO₂, and no other material's, passivant's or step's energy was checked. r²SCAN's anharmonic X–H stretches were on average 2.6% from 12 measured ones, some of them on free surfaces. That failed our check, as it did no better between like cases than predicting no change. Against 10 measured levels of dangling bonds at Si and SiC under SiO₂, HSE06 was 0.58 eV off on average (28% of the gap). That failed our check, as it did no better between like cases than predicting no change. On Si its +1/0 levels were on average 0.31 eV too low (28%), and its 0/−1 levels 0.13 eV too high (12%). On SiC those of a C adatom over a second-layer C, which may not be the measured centre, were 2.01 eV too high (62%). On the hollow site, which was tried afterwards, its +1/0 level was 0.43 eV too low (13%), and its 0/−1 level 0.92 eV too high (28%). Against 46 measured levels of main-group defects in bulk crystals, placed in the middle of such stacks' channels, HSE06 gave a value for 43, and was 0.13 eV off on average (7% of the gap). That missed our marks, but beat predicting no change between like cases. Against 24 measured levels of transition metals placed likewise, HSE06 was 0.18 eV off on average (13% of the gap). That passed our check. Against 9 measured levels in insulators, which are less surely assigned, HSE06 gave a value for 7, and was 0.54 eV off on average (8% of the insulator's calculated gap), mostly too low. That missed our marks, but beat predicting no change between like cases. Against 36 measured valence offsets at insulators, HSE06 was 0.73 eV off on average (36% of their size), mostly too low. That missed our marks, but beat predicting no change between like cases. HSE06's isotropic hyperfine couplings were a median of 22% from 9 measured ones. That missed our marks, but beat predicting no change between like cases. For SiO₂ on the polar faces of GaN, the HSE06 barrier for holes from GaN into amorphous SiO₂, at its (0001) face, is 1.16 eV (53%) under the median of 4 laboratories' measurements, which span 1.4 eV. For SiO₂ on the polar faces of GaN, the HSE06 barrier for holes from GaN into amorphous SiO₂, at its (000-1) face, is 1.60 eV (60%) under the median of 2 laboratories' measurements, which span 1.1 eV. For SiO₂ on the polar faces of GaN, the HSE06 barrier for electrons from GaN into amorphous SiO₂, at its (0001) face, is 0.31 eV (11%) over one laboratory's measurement. For SiO₂ on the polar faces of GaN, the HSE06 barrier for electrons from GaN into amorphous SiO₂, at its (000-1) face, is 1.10 eV (52%) over one laboratory's measurement."], "members": [{"member": "a dangling bond on Ga, backed by three N, at H155, 0.7 Å into the GaN from interface 1, the Ga face, (0001), of GaN under SiO₂", "note": "At mid-gap HSE06 has the charge +1 when bare, and 0 with the passivant.", "HSE06": -0.85, "HISS": -1.03, "r²SCAN": -1.13}, {"member": "a dangling bond on Ga, backed by three N, at H156, 0.6 Å into the GaN from interface 1, the Ga face, (0001), of GaN under SiO₂", "note": "At mid-gap HSE06 has the charge +1 when bare, and 0 with the passivant.", "HSE06": -0.57, "HISS": -0.69, "r²SCAN": -0.84}], "agreement": {"margin": 0.05, "all methods": {"on_each_member's_sign": {"agree": 2, "disagree": 0}, "on_each_pair's_order": {"agree": 1, "disagree": 0}}, "HISS against HSE06": {"on_each_member's_sign": {"agree": 2, "disagree": 0}, "on_each_pair's_order": {"agree": 1, "disagree": 0}, "mean_difference": -0.15, "mean_absolute_difference_as_percent_of_the_mean_size": 21.1, "mean_absolute_difference_in_changes_between_members_as_percent_of_their_mean_size": 21.4}, "r²SCAN against HSE06": {"on_each_member's_sign": {"agree": 2, "disagree": 0}, "on_each_pair's_order": {"agree": 1, "disagree": 0}, "mean_difference": -0.275, "mean_absolute_difference_as_percent_of_the_mean_size": 38.7, "mean_absolute_difference_in_changes_between_members_as_percent_of_their_mean_size": 3.6}}}]}